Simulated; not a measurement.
{"formula": "Ca4CdO5", "space_group": "C2/m", "property": "effective masses", "method": {"name": "r²SCAN without spin–orbit coupling or phonons, as the bare bands' conductivity masses, averaged over each edge's carriers at 300 K", "program": "The DFT code and BoltzTraP2 26.3.1", "known_error": "We have no test on bands as narrow as its holes', whose masses depend strongly on the functional, and whose real carriers often hop as small polarons, while in our tests the electrons' masses of 12 semiconductors were 8% off HSE06's."}, "notes": ["A carrier's mass is the harmonic mean over directions.", "The distance to the next band is the least at one k-point, among the states within 0.1 eV of the edge.", "Coordinates of k are in the reciprocal axes of the conventional cell.", "The remaining notes are on the crystal's structure and ground state.", "The gap in r²SCAN is typically 20 to 30% too narrow, by our tests."], "caution": "Some of these results are doubtful; see the notes after them.", "values": {"electron_mass_mₑ": 0.47, "electron_masses_by_direction_mₑ": {"at 15° from c": 0.5, "across that direction": 0.45}, "electron_density_of_states_mass_mₑ": 0.45, "effective_density_of_conduction_states_at_300_K_per_cm3": 7.7e+18, "conduction_bottom_at": "Γ", "distance_to_the_next_conduction_band_eV": 1.97, "hole_mass_mₑ": 3.2, "hole_masses_by_direction_mₑ": {"along b": 3.0, "at 2° from c": 3.1, "at 2° from the normal to the bc plane": 3.7}, "hole_density_of_states_mass_mₑ": 7.9, "effective_density_of_valence_states_at_300_K_per_cm3": 5.6e+20, "valence_top_at": "zone-boundary point k = (0, 0, 0.5)", "distance_to_the_next_valence_band_eV": 0.0}, "structure": {"cell": {"a": 11.171, "b": 3.384, "c": 8.252, "beta": 119.39}, "sites": [["Ca", "4i", 0.2023, 0, 0.801], ["Ca", "4i", 0.4019, 0, 0.6042], ["Cd", "2a", 0, 0, 0], ["O", "2c", 0, 0, 0.5], ["O", "4i", 0.2015, 0, 0.3021], ["O", "4i", 0.3986, 0, 0.1002]], "relaxed_in": "r²SCAN", "starting_structure": "a calculated one from the Alexandria database"}, "ground_state": {"method": "r²SCAN", "program": "dft", "energy_above_hull_meV_per_atom": 0, "magnetic_order": "none"}, "notes_on_the_results": {"notes": ["HSE06 puts the valence top at zone-boundary point k = (1, 0, 0), so the holes' masses may differ from these."]}, "run_times": {"this_property": ["r²SCAN single point with band energies (10 atoms, 81 k-points, bands at 111 k-points): 22 s on 4 vCPUs (Intel Xeon).", "r²SCAN single point with band energies, 4 runs (10 atoms, 81 k-points): from 7 s (bands at 261 k-points) to 10 s (bands at 298 k-points) on 16 vCPUs (Intel Xeon), summing to 35 s.", "BoltzTraP2, band interpolation and Boltzmann transport (10 atoms, 6 bands, 630 irreducible k-points): 10 s on 4 vCPUs (AMD EPYC).", "Together these used 11 vCPU-minutes."]}}